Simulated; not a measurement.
{"formula": "K3Li2ZnF8", "space_group": "C2/m", "property": "relaxed structure and formation energy", "method": {"name": "r²SCAN", "program": "dft", "known_error": "On oxides and halides in our tests, it missed measured formation enthalpies by 0.07 eV per atom and volumes by 1% on average. Its competing phases and elements may have used any of our builds. Put on one zero, their energies agreed within 0.13 meV per atom in nine of ten, but about one magnetic run in fifty ended in another state."}, "notes": ["A learned potential took the relaxation's first steps, and DFT finished it. No distortion of lower symmetry was looked for, except any that an order of spins or orbitals brings, so the crystal may be unstable against one.", "The hull is built from a list of measured and predicted phases of these elements, in the same method. Most of those were relaxed by a learned potential and then loosely by DFT, which in a few left the potential's cell as it was.", "A label such as K1 counts that element's sites, in the structure's order.", "The formation energy is relative to bcc K, bcc Li, hcp Zn and F₂ molecules.", "Our list of phases has no other structure of this formula, so none was compared.", "Its gap is called direct or indirect in the zone of the magnetic cell, which is 4 times as large as the crystal's primitive cell and folds its bands.", "Where the moments lie on non-metals, the gap in r²SCAN can be far narrower than a hybrid functional's.", "r²SCAN can choose the wrong magnetic order, or give one to a crystal that really has none."], "caution": "Some of these results are doubtful; see the notes after them.", "values": {"formation_energy_eV_per_atom": -2.748, "energy_above_hull_meV_per_atom": 43, "cohesive_energy_eV_per_atom": 3.76, "band_gap_eV": 0.52, "gap_is_direct": true, "least_direct_gap_eV": 0.52, "density_g_per_cm3": 2.89, "volume_Å3_per_atom": 14.32, "magnetic_order": "antiferromagnetic", "kind_of_order_is_decided_in_this_method": false, "net_moment_μB_per_formula_unit": 0.0, "dimensions_of_bonding": 3, "is_polar": false, "nearest_neighbours_Å": {"Li–F": 1.8, "Zn–F": 2.01, "K–F": 2.59}, "neighbours": {"K1": "10 F (2 at 2.76, 4 at 2.91 and 4 at 3.01 Å)", "K2": "9 F at 2.59 to 2.92 Å and 1 Li at 2.93 Å [1 more F at 3.10 Å]", "Li": "4 F (2 at 1.80, 1 at 1.81 and 1 at 1.86 Å) [LiF₄ tetrahedron, angles 107 to 117°]", "Zn": "6 F (4 at 2.01 and 2 at 2.07 Å) [ZnF₆ octahedron, angles 87 to 93°]", "F1": "1 Li at 1.81 Å, 1 Zn at 2.07 Å and 3 K (1 at 2.76 and 2 at 2.88 Å)", "F2": "1 Li at 1.86 Å and 3 K (1 at 2.59 and 2 at 3.01 Å)", "F3": "1 Li at 1.80 Å, 1 Zn at 2.01 Å and 4 K at 2.69 to 2.92 Å"}, "shortest_distances_of_other_pairs_Å": {"K–Zn": 3.42, "Li–Zn": 3.75, "K–K": 3.79}, "lowest_mixture_of_other_formulas": [{"formula": "K2LiZnF6", "space_group": "Fm-3m", "share_of_atoms": 0.714, "formation_energy_eV_per_atom": -2.687, "structure_is_from": "Alexandria"}, {"formula": "KF", "space_group": "Fm-3m", "share_of_atoms": 0.143, "formation_energy_eV_per_atom": -2.929, "structure_is_from": "the Materials Project"}, {"formula": "LiF", "space_group": "Fm-3m", "share_of_atoms": 0.143, "formation_energy_eV_per_atom": -3.171, "structure_is_from": "the Materials Project"}], "energy_above_that_mixture_meV_per_atom": 43}, "structure": {"cell": {"a": 9.807, "b": 5.692, "c": 7.202, "beta": 94.1}, "sites": [["K", "2a", 0, 0, 0], ["K", "4i", 0.3313, 0, 0.3545], ["Li", "4i", 0.3441, 0, 0.762], ["Zn", "2c", 0, 0, 0.5], ["F", "4i", 0.1616, 0, 0.7007], ["F", "4i", 0.4011, 0, 0.0139], ["F", "8j", 0.0879, 0.2428, 0.3439]], "relaxed_in": "r²SCAN", "before_relaxation": {"source": "a calculated one from the Alexandria database", "space_group": "P-3m1", "cell": {"a": 5.755, "c": 7.469}, "sites": [["K", "1a", 0, 0, 0], ["K", "2d", "1/3", "2/3", 0.3482], ["Li", "2d", "1/3", "2/3", 0.7677], ["Zn", "1b", 0, 0, 0.5], ["F", "2d", "1/3", "2/3", 0.0089], ["F", "6i", 0.1621, 0.8379, 0.6608]]}}, "notes_on_the_results": {"notes": ["The crystal's relaxation began in space group P-3m1 with 14 atoms in the primitive cell, and didn't keep that symmetry.", "Through its 4 F, Li shares corners with 3 Zn. Through its 6 F, Zn shares corners with 6 Li. That count leaves out K.", "The magnetic order is undecided, since a start with parallel spins from this structure ends lower.", "Against the structure on which the magnetic orders were first compared, the lowest one's relaxation strains the crystal by up to 4.4% and shifts atoms by up to 0.67 Å.", "Relaxed from the crystal's structure, a start with parallel spins ends as low or lower, so the magnetic order is in doubt."]}, "run_times": {"relaxation_and_ground_state": ["The learned potential PET-MAD, first guess at the structure, which DFT may not use (14 atoms): 14 s on 4 vCPUs (AMD EPYC).", "r²SCAN single point, 9 runs (14 atoms): from 9 s (100 k-points, light settings) to 32 s (72 k-points, spin-polarised, light settings) on 4 vCPUs (Intel Xeon), summing to 3.0 min.", "r²SCAN single point, 10 runs (spin-polarised): from 10 s (28 atoms, 50 k-points, light settings) to 2.7 min (56 atoms, 144 k-points) on 16 vCPUs, summing to 7.7 min.", "r²SCAN relaxation, 8 runs (spin-polarised): from 5 s (14 atoms, 240 k-points, 2 steps) to 4.8 min (56 atoms, 48 k-points, 17 steps) on 16 vCPUs, summing to 10 min.", "r²SCAN single point with band energies, 2 runs (56 atoms, 144 k-points, spin-polarised): 3.6 min (bands at 70 k-points) and 3.7 min (bands at 26 k-points) on 16 vCPUs (Intel Xeon).", "Together these used 7.0 vCPU-hours."]}}